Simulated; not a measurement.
{"formula": "BaAu2BiAs", "space_group": "P2_1/m", "property": "Mössbauer parameters", "of": {"nucleus": "197Au"}, "method": {"name": "r²SCAN+rVV10", "program": "dft", "known_error": "Those of linear gold(I) were 11 to 38% too small, and those of square-planar gold(III) up to 1.9 mm/s off, most of all where the measured one is near zero."}, "notes": ["Spin–orbit coupling is left out, which can move the gradients at and beside Au and Bi. In our tests it moved some heavy elements' by next to nothing, and Bi's in Bi₂Se₃ by over half.", "The line was fitted to shifts from −1.47 to +2.45 mm/s, so one outside that range may be further off."], "structure": {"cell": {"a": 4.871, "b": 4.638, "c": 11.316, "beta": 89.91}, "sites": [["Ba", "2e", 0.2393, 0.25, 0.2748], ["Au", "2e", 0.2705, 0.25, 0.8365], ["Au", "2e", 0.6883, 0.25, 0.4845], ["Bi", "2e", 0.7529, 0.25, -0.0006], ["As", "2e", 0.1946, 0.25, 0.6162]], "relaxed_in": "r²SCAN+rVV10", "starting_structure": "a calculated one from the Open Quantum Materials Database"}, "values": {"sites": {"Au1": {"isomer_shift_mm_per_s": null, "quadrupole_splitting_mm_per_s": -2.06, "Vzz_1e21_V_per_m2": -19.2, "asymmetry": 0.24, "Vzz_axis": "towards a neighbouring As"}, "Au2": {"isomer_shift_mm_per_s": null, "quadrupole_splitting_mm_per_s": 1.56, "Vzz_1e21_V_per_m2": 13.7, "asymmetry": 0.67, "Vzz_axis": "at 78° to its shortest bond (to As)"}}}, "ground_state": {"method": "r²SCAN+rVV10", "program": "dft", "energy_above_hull_meV_per_atom": 38, "magnetic_order": "none"}, "notes_on_the_results": {"notes": ["The parameters are for atoms at rest. Velocities are for the γ ray of 77.3 keV. The splitting has the sign of eQVzz, for the ground level's tabulated quadrupole moment Q of +547 mb (Stone, IAEA, INDC(NDS)-0833, 2021). A site's number counts its element's sites in the structure's order.", "At Au1 the isomer shift comes out as +2.95 mm/s.", "At Au2 the isomer shift comes out as +1.22 mm/s.", "By Löwdin's projections in the DFT code, Au1's d orbitals hold 9.67 electrons, and dxy + dx²−y² − (dxz + dyz)/2 − dz² is +0.05, with z along the axis of Vzz; Au2's d orbitals hold 9.67 electrons, and dxy + dx²−y² − (dxz + dyz)/2 − dz² is −0.04, with z along the axis of Vzz. These counts move charge from anions to cations, so they compare only between sites with like neighbours, and to about 0.03 electron. A positive imbalance makes Vzz more positive, but uneven p orbitals, which aren't counted, often outweigh it.", "The isomer shift is against a source in Pt, from the density at the nucleus by a straight line that is fitted to the measured shifts of 12 sites. It misses those by nearly a fifth of their range, so the shift isn't given as a value."]}, "run_times": {"this_property": ["r²SCAN+rVV10 single point with electric field gradients (10 atoms, 1,560 k-points): 82 s on 16 vCPUs (Intel Xeon).", "r²SCAN+rVV10 single point with electric field gradients on a coarser k-mesh as a check (10 atoms, 720 k-points): 1.8 min on 4 vCPUs (Intel Xeon).", "r²SCAN+rVV10 single point (10 atoms, 336 k-points): 23 s on 16 vCPUs (AMD EPYC).", "Together these used 35 vCPU-minutes."]}}